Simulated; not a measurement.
{"formula": "Na2BaSnO4", "space_group": "I-42m", "property": "spin–orbit splittings at the band edges", "method": {"name": "r²SCAN with spin–orbit coupling", "program": "dft", "known_error": "In our tests on 11 semiconductors with no atom heavier than tellurium, r²SCAN's split-off energies were typically 5% under the measured ones (in Carrier and Wei, arXiv:cond-mat/0403409), while its gaps are usually too narrow, and its spin splittings have had only one test against measurement (Sakano et al., arXiv:1205.3005)."}, "notes": ["The bands, and so the gap, were made self-consistent with spin–orbit coupling, with no atom moved.", "Coordinates of k are in the reciprocal axes of the conventional cell.", "The remaining notes are on the crystal's structure and ground state.", "The gap in r²SCAN is typically 20 to 30% too narrow, by our tests."], "caution": "Some of these results are doubtful; see the notes after them.", "values": {"r²SCAN_gap_without_the_coupling_eV": 3.22, "r²SCAN_gap_with_the_coupling_eV": 3.21, "valence_top_at": "near k = (0.08, 0, 0)", "conduction_bottom_at": "Γ", "valence_spin_splitting_meV": 16, "valence_spin_splitting_coefficient_α_eV_Å": 0.1, "conduction_spin_splitting_meV": 0, "conduction_spin_splitting_coefficient_α_eV_Å": "under 0.05"}, "structure": {"cell": {"a": 5.915, "c": 7.315}, "sites": [["Na", "4d", 0, 0.5, 0.25], ["Ba", "2a", 0, 0, 0], ["Sn", "2b", 0, 0, 0.5], ["O", "8i", 0.1969, 0.1969, 0.3524]], "relaxed_in": "r²SCAN", "starting_structure": "a calculated one from the Alexandria database"}, "ground_state": {"method": "r²SCAN", "program": "dft", "energy_above_hull_meV_per_atom": 65, "magnetic_order": "none"}, "notes_on_the_results": {"notes": ["Without the coupling, the valence edge at Γ has three levels within 154 meV. With it, the second pair of levels there lies 128 meV lower than the first, and the third 193 meV lower. The closest fit to one threefold level has a split-off energy of 82 meV. That doesn't count as a value, since without the coupling another level lies only 173 meV beyond them, and may be among those pairs.", "Without the coupling, the conduction edge isn't a threefold level that lies clear of the other bands, so it gets no split-off energy.", "Spins at the valence edge: the band's two branches lie 16 meV apart. The edge lies 0.089 Å⁻¹ from Γ, where time reversal makes them meet, and 6.1 meV higher than the band there. Near Γ they part by 2αk, with a linear coefficient α of 0.10 eV Å across [0 0 1] and next to nothing along it. The spins turn the opposite way to k as k goes round the point, in Dresselhaus's pattern. Their component along any one axis makes up at most 50% of their squared length, with each direction of k weighted by its splitting squared. Rashba's pattern makes up 0% of the spins' squared length, with the same weights.", "Spins at the conduction edge: the band's two branches lie within 1 meV of each other. Near Γ they have no splitting that is linear in k, or one with a coefficient under 0.05 eV Å."]}, "run_times": {"this_property": ["r²SCAN+SOC single point with band energies (8 atoms, 4×4×4 k-mesh, with a search for the band edges over many further k-points): 20 s on 16 vCPUs (Intel Xeon)."]}}